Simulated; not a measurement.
{"formula": "Zr5Ru4Pd", "space_group": "P4/mmm", "property": "relaxed structure and formation energy", "method": {"name": "r²SCAN", "program": "dft", "known_error": "On alloys and other crystals with few anions or none in our tests, it missed measured formation enthalpies by 0.05 eV per atom and volumes by 1.5% on average. Its competing phases and elements may have used any of our builds. Put on one zero, their energies agreed within 0.13 meV per atom in nine of ten, but about one magnetic run in fifty ended in another state."}, "notes": ["A learned potential took the relaxation's first steps, and DFT finished it. No distortion of lower symmetry was looked for, except any that an order of spins or orbitals brings, so the crystal may be unstable against one.", "The hull is built from a list of measured and predicted phases of these elements, in the same method. Most of those were relaxed by a learned potential and then loosely by DFT, which in a few left the potential's cell as it was.", "In our tests the cohesive energies of 22 transition metals missed by 0.4 eV per atom on average, and a compound carries its elements' errors in proportion.", "The states at the Fermi level are averaged over about 0.1 eV.", "A label such as Zr1 counts that element's sites, in the structure's order.", "Our list of phases has no other structure of this formula, so none was compared."], "values": {"formation_energy_eV_per_atom": -0.682, "energy_above_hull_meV_per_atom": 30, "cohesive_energy_eV_per_atom": 6.46, "band_gap_eV": 0.0, "states_at_fermi_level_per_eV_per_atom": 0.53, "unenhanced_sommerfeld_coefficient_mJ_per_K2_per_mol_of_atoms": 1.24, "density_g_per_cm3": 9.12, "volume_Å3_per_atom": 17.6, "magnetic_order": "none", "dimensions_of_bonding": 3, "is_polar": false, "nearest_neighbours_Å": {"Zr–Ru": 2.82, "Zr–Pd": 2.92}, "neighbours": {"Zr1": "8 Ru at 2.82 Å and 6 Zr (4 at 3.23 and 2 at 3.29 Å)", "Zr2": "8 Ru at 2.82 Å and 6 Zr (4 at 3.23, 1 at 3.29 and 1 at 3.31 Å)", "Zr3": "4 Ru at 2.82 Å, 4 Pd at 2.92 Å and 6 Zr (4 at 3.23, 1 at 3.31 and 1 at 3.64 Å)", "Ru1": "8 Zr at 2.82 Å and 6 Ru (4 at 3.23, 1 at 3.29 and 1 at 3.30 Å)", "Ru2": "8 Zr at 2.82 Å and 5 Ru (4 at 3.23 and 1 at 3.30 Å)", "Pd": "8 Zr at 2.92 Å and 4 Pd at 3.23 Å"}, "shortest_distances_of_other_pairs_Å": {"Ru–Pd": 3.47}, "lowest_mixture_of_other_formulas": [{"formula": "ZrRu", "space_group": "Pm-3m", "share_of_atoms": 0.8, "formation_energy_eV_per_atom": -0.72, "structure_is_from": "the Materials Project"}, {"formula": "ZrPd", "space_group": "Cmcm", "share_of_atoms": 0.2, "formation_energy_eV_per_atom": -0.68, "structure_is_from": "the Materials Project"}], "energy_above_that_mixture_meV_per_atom": 30}, "structure": {"cell": {"a": 3.233, "c": 16.84}, "sites": [["Zr", "1a", 0, 0, 0], ["Zr", "2g", 0, 0, 0.1955], ["Zr", "2g", 0, 0, 0.392], ["Ru", "2h", 0.5, 0.5, 0.0976], ["Ru", "2h", 0.5, 0.5, 0.2937], ["Pd", "1d", 0.5, 0.5, 0.5]], "relaxed_in": "r²SCAN", "before_relaxation": {"source": "a calculated one from the Alexandria database", "space_group": "P4/mmm", "cell": {"a": 3.244, "c": 16.987}, "sites": [["Zr", "1a", 0, 0, 0], ["Zr", "2g", 0, 0, 0.1955], ["Zr", "2g", 0, 0, 0.3916], ["Ru", "2h", 0.5, 0.5, 0.0976], ["Ru", "2h", 0.5, 0.5, 0.2935], ["Pd", "1d", 0.5, 0.5, 0.5]]}}, "notes_on_the_results": {"notes": ["The formation energy is relative to ω-Zr (lower in r²SCAN than its usual form), hcp Ru and fcc Pd (ferromagnetic in r²SCAN, unlike the real metal; the moments lower that metal by about 10 meV per Pd atom).", "No lower state came from starting with parallel or opposed spins."]}, "run_times": {"relaxation_and_ground_state": ["The learned potential PET-MAD, first guess at the structure, which DFT may not use (10 atoms): 12 s on 4 vCPUs (AMD EPYC).", "r²SCAN single point, 7 runs (10 atoms): from 10 s (256 k-points, light settings) to 34 s (256 k-points, spin-polarised, light settings) on 4 vCPUs, summing to 2.3 min.", "r²SCAN single point, 4 runs (20 atoms, 128 k-points, spin-polarised, light settings): 15 to 21 s each on 16 vCPUs (AMD EPYC), summing to 68 s.", "r²SCAN relaxation, 2 runs (10 atoms): 12 s (256 k-points, 6 steps) and 14 s (484 k-points, 5 steps) on 16 vCPUs (AMD EPYC).", "r²SCAN single point with band energies (10 atoms, 288 k-points, bands at 141 k-points): 12 s on 16 vCPUs (AMD EPYC).", "Together these used 38 vCPU-minutes."]}}